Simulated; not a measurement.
{"formula": "SrCu2ZnGa", "space_group": "Imm2", "property": "plasma frequency and Fermi velocity", "method": {"name": "r²SCAN", "program": "The DFT code and BoltzTraP2 26.3.1", "known_error": "In our tests on 28 metals, its plasma frequencies missed the measured ones by 13% in the median and were mostly too high, most of all in the magnets Fe and FeSn, at 1.7 and 2.6 times the measured."}, "notes": ["BoltzTraP2 interpolated the bands from 363 irreducible k-points. The sums over the Fermi surface are at 300 K, without spin–orbit coupling. The plasma frequency is Drude's, unscreened. All electrons are taken to have one mean free path λ, which isn't calculated. Correlations that make electrons heavier are left out."], "structure": {"cell": {"a": 4.239, "b": 4.322, "c": 10.241}, "sites": [["Sr", "2a", 0, 0, 0], ["Cu", "2a", 0, 0, 0.3748], ["Cu", "2b", 0, 0.5, 0.2538], ["Zn", "2a", 0, 0, 0.6223], ["Ga", "2b", 0, 0.5, 0.7556]], "relaxed_in": "r²SCAN", "starting_structure": "a calculated one from the Alexandria database"}, "values": {"plasma_frequency_eV": 5.33, "rms_fermi_velocity_1e5_m_per_s": 7.11, "resistivity_times_mean_free_path_1e-16_ohm_m2": 12.9, "lowest_plasma_frequency_eV": 4.1, "highest_plasma_frequency_eV": 5.99, "resistivity_times_mean_free_path_along_best_axis_1e-16_ohm_m2": 10.2, "resistivity_times_mean_free_path_along_worst_axis_1e-16_ohm_m2": 22.9}, "ground_state": {"method": "r²SCAN", "program": "dft", "energy_above_hull_meV_per_atom": 92, "magnetic_order": "none"}, "notes_on_the_results": {"notes": ["The plasma frequency is 5.99 eV along a, 5.70 along b and 4.10 along c, with a root mean square of 5.33. On their own k-mesh, these sums have 0.40 states per eV and atom at the Fermi level.", "The resistivity times λ is 10.2 × 10⁻¹⁶ Ω m² along a, 11.0 along b and 22.9 along c, with a harmonic mean of 12.9."]}, "run_times": {"this_property": ["r²SCAN single point with band energies, 3 runs (5 atoms, 480 k-points): from 13 s (bands at 152 k-points) to 43 s (bands at 320 k-points) on 4 vCPUs (AMD EPYC), summing to 77 s.", "BoltzTraP2, band interpolation and Boltzmann transport, 2 runs (5 atoms, 5 bands): 10 s (152 irreducible k-points) and 11 s (363 irreducible k-points) on 4 vCPUs (Intel Xeon).", "Together these used 6.5 vCPU-minutes."]}}